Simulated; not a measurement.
{"formula": "V6O7F5", "space_group": "P1", "property": "orbital make-up of the electronic states", "method": {"name": "r²SCAN+U (U = 1 eV on V), with Löwdin's projections of the states", "program": "our DFT code", "known_error": "In our tests on eleven compounds of Cr to Ni, VASP's U, which acts on other orbitals than our DFT code's, gave the d states 1 to 9 points more of the valence edge, in one made the lowest empty state another band's, and moved the d states' centre up by up to 0.4 eV and the anion's p down by up to 0.6 in the five where those were compared, while another choice of orbitals often changes a share by 10 to 60% of itself."}, "notes": ["Our DFT code projects the states on free atoms' orbitals, made orthogonal by Löwdin's method, and our own script averages over energy, so counts and shares are approximate.", "A shell's centre is the mean energy of the middle 80% of its filled states, over all its element's atoms, and its marks are the means around their 10% and 90% points. Its count includes its share of the bonds, so a formally empty shell has one too.", "What a shell has below the lowest energy that is counted, as in the 2s bands of N, O and F, is left out, so its count can be short.", "Energies are from the valence-band top, and states are counted down to −12 eV. A shell may have gaps between its marks, so its centre is a mean and needn't be a level. Weight in a distant band can pull a mark far out, and the centre too.", "The U lowers the filled states of the shell that it acts on and raises the empty ones, so these figures depend on its size.", "The shares of the highest filled and the lowest empty state are means over any states that are degenerate with them. Those within 0.3 eV can differ, since a flatter band nearby can outweigh that state.", "The rest of the states lies in shells that aren't named, such as most elements' outer s, or in no orbital, as between the atoms. Most metals' empty p shells aren't projected on, so their neighbours' counts and shares take in part of that weight.", "The remaining notes are on the crystal's structure and ground state.", "In our tests on oxides, the gap in r²SCAN with a U missed measured ones by 0.5 eV on average, and was about as often too wide as too narrow.", "r²SCAN+U can choose the wrong magnetic order, or give one to a crystal that really has none."], "caution": "The crystal's structure or ground state is in some doubt; see the notes after the results.", "structure": {"cell": {"a": 4.614, "b": 5.535, "c": 7.618, "alpha": 86.2, "beta": 88.44, "gamma": 87.89}, "sites": [["V", "1a", 0, 0, 0], ["V", "1a", 0.0038, 0.6653, 0.3478], ["V", "1a", 0.495, 0.5061, 0.0131], ["V", "1a", 0.5327, 0.8396, 0.6882], ["V", "1a", 0.5538, 0.19, 0.3407], ["V", "1a", 0.9645, 0.3351, 0.6778], ["O", "1a", 0.3063, 0.4661, 0.243], ["O", "1a", 0.3099, 0.7999, 0.916], ["O", "1a", 0.6988, 0.8774, 0.4433], ["O", "1a", 0.7078, 0.5324, 0.7874], ["O", "1a", 0.7117, 0.2071, 0.1143], ["O", "1a", 0.8025, 0.3737, 0.444], ["O", "1a", 0.811, 0.0382, 0.7779], ["F", "1a", 0.2048, 0.6336, 0.5827], ["F", "1a", 0.2068, 0.2979, 0.9012], ["F", "1a", 0.2049, 0.9714, 0.2467], ["F", "1a", 0.3082, 0.1449, 0.5742], ["F", "1a", 0.8071, 0.7051, 0.1142]], "relaxed_in": "r²SCAN+U (U = 1 eV on V)", "starting_structure": "a calculated one from the Materials Project"}, "values": {"filled_shells": {"V 3d": {"electrons_per_atom": 3.0, "centre_eV": -2.86, "lower_mark_eV": -6.9, "upper_mark_eV": -0.4}, "O 2p": {"electrons_per_atom": 4.9, "centre_eV": -4.44, "lower_mark_eV": -6.4, "upper_mark_eV": -2.8}, "F 2p": {"electrons_per_atom": 5.6, "centre_eV": -6.8, "lower_mark_eV": -7.9, "upper_mark_eV": -4.9}}, "shares_within_0.3_eV_of_the_valence_band_top_percent": {"V 3d": 76, "O 2p": 19, "F 2p": 3, "the rest": 2}, "shares_within_0.3_eV_of_the_conduction_band_bottom_percent": {"V 3d": 84, "O 2p": 13, "F 2p": 1, "the rest": 2}, "shares_of_the_highest_filled_state_percent": {"V 3d": 69, "O 2p": 27, "F 2p": 2, "the rest": 2}, "shares_of_the_lowest_empty_state_percent": {"V 3d": 87, "O 2p": 10, "F 2p": 1, "the rest": 1}, "other_spins_edge_below_the_valence_band_top_eV": 2.51, "other_spins_edge_above_the_conduction_band_bottom_eV": 1.61, "top_and_bottom_have_opposite_spins": false}, "ground_state": {"method": "r²SCAN+U", "program": "our DFT code", "energy_above_hull_meV_per_atom": 27, "magnetic_order": "ferromagnetic"}, "notes_on_the_results": {"notes": ["The remaining notes are on the crystal's structure and ground state.", "The electrons with a U may settle in several states, and this is the lowest that a search found in this cell."]}, "run_times": {"this_property": ["Our DFT code, r²SCAN+U single point with density of states (18 atoms, 168 k-points, 960-point k-mesh for the density of states, spin-polarised): 4.4 min on 16 vCPUs (AMD EPYC)."]}}